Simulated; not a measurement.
{"formula": "Tl2AgF7", "space_group": "Cmmm", "property": "relaxed structure and formation energy", "method": {"name": "r²SCAN", "program": "our DFT code", "known_error": "On oxides and halides in our tests, it missed measured formation enthalpies by 0.07 eV per atom and volumes by 1% on average. Its competing phases and elements may have used any of our builds. Put on one zero, their energies agreed within 0.13 meV per atom in nine of ten, but about one magnetic run in fifty ended in another state."}, "notes": ["A learned potential took the relaxation's first steps, and DFT finished it. No distortion of lower symmetry was looked for, except any that an order of spins or orbitals brings, so the crystal may be unstable against one.", "The values with spin–orbit coupling rest on a further run, with no atom moved. All the others leave it out. In our tests on six compounds, our DFT code and VASP differed by 0.01 eV per atom on average in the coupling's effect on the formation energy.", "The hull is built from a list of measured and predicted phases of these elements, in the same method. Most of those were relaxed by a learned potential and then loosely by DFT, which in a few left the potential's cell as it was.", "In our tests the cohesive energies of 22 transition metals missed by 0.4 eV per atom on average, and a compound carries its elements' errors in proportion.", "Without spin–orbit coupling, which lowers free atoms of Tl, Pb, Bi and Po, the cohesive energy is too high.", "A label such as F1 counts that element's sites, in the structure's order.", "The formation energy is relative to hcp Tl, fcc Ag and F₂ molecules.", "Our list of phases has no other structure of this formula, so none was compared.", "r²SCAN puts Cu's and Ag's filled d levels too high, so such a compound's gap is typically 1 to 2 eV too narrow, and can close.", "With spin–orbit coupling a gap in r²SCAN is usually too narrow, so it needn't be nearer the real one than the gap without."], "values": {"formation_energy_eV_per_atom": -1.779, "energy_above_hull_meV_per_atom": 71, "cohesive_energy_eV_per_atom": 3.1, "band_gap_eV": 1.39, "gap_is_direct": true, "least_direct_gap_eV": 1.39, "density_g_per_cm3": 6.83, "volume_Å3_per_atom": 15.8, "magnetic_order": "none", "formation_energy_with_spin_orbit_eV_per_atom": -1.751, "band_gap_with_spin_orbit_eV": 1.23, "least_direct_gap_with_spin_orbit_eV": 1.23, "dimensions_of_bonding": 3, "is_polar": false, "nearest_neighbours_Å": {"Tl–F": 2.14, "Ag–F": 2.79}, "neighbours": {"Tl": "7 F at 2.14 to 2.26 Å [TlF₇ pentagonal bipyramid]", "Ag": "10 F (2 at 2.79 and 8 at 2.88 Å)", "F1": "2 Tl at 2.14 Å (180° apart)", "F2": "2 Tl at 2.17 Å (157° apart) and 1 Ag at 2.79 Å", "F3": "2 Tl at 2.23 and 2.26 Å (108° apart) and 2 Ag at 2.88 Å"}, "shortest_distances_of_other_pairs_Å": {"Tl–Tl": 3.63, "Tl–Ag": 3.87}, "lowest_mixture_of_other_formulas": [{"formula": "TlF3", "space_group": "Pnma", "share_of_atoms": 0.6, "formation_energy_eV_per_atom": -2.006, "structure_is_from": "the Materials Project"}, {"formula": "TlAg2F5", "space_group": "Pnma", "share_of_atoms": 0.4, "formation_energy_eV_per_atom": -1.617, "structure_is_from": "Alexandria"}], "energy_above_that_mixture_meV_per_atom": 71}, "structure": {"cell": {"a": 6.927, "b": 10.742, "c": 4.247}, "sites": [["Tl", "4i", 0, 0.1993, 0], ["Ag", "2c", 0.5, 0, 0.5], ["F", "2a", 0, 0, 0], ["F", "4j", 0, 0.24, 0.5], ["F", "8p", 0.1907, 0.3663, 0]], "relaxed_in": "r²SCAN", "before_relaxation": {"source": "a calculated one from the Alexandria database", "space_group": "Cmmm", "cell": {"a": 7.033, "b": 11.007, "c": 4.321}, "sites": [["Tl", "4i", 0, 0.1978, 0], ["Ag", "2c", 0.5, 0, 0.5], ["F", "2a", 0, 0, 0], ["F", "4j", 0, 0.2313, 0.5], ["F", "8p", 0.1893, 0.3649, 0]]}}, "notes_on_the_results": {"notes": ["Through its 7 F, Tl shares faces with 2 Ag, edges with 2 Tl, and corners with 3 Tl and 4 Ag. Through its 10 F, Ag shares faces with 4 Tl and 2 Ag, and corners with 8 Tl.", "No moments survive from a start with parallel spins.", "The band gap is direct, at Γ."]}, "run_times": {"relaxation_and_ground_state": ["The learned potential PET-MAD, first guess at the structure, which DFT may not use (10 atoms): 13 s on 4 vCPUs (Intel Xeon).", "Our DFT code, r²SCAN single point, 2 runs (10 atoms): 9 s (45 k-points) and 12 s (72 k-points, spin-polarised) on 4 vCPUs (Intel Xeon).", "Our DFT code, r²SCAN relaxation (10 atoms, 72 k-points, 8 steps): 22 s on 4 vCPUs (Intel Xeon).", "Our DFT code, r²SCAN relaxation (10 atoms, 252 k-points, 2 steps): 9 s on 16 vCPUs (Intel Xeon).", "Our DFT code, r²SCAN single point with band energies, 2 runs (10 atoms, 72 k-points): 11 s (bands at 10 k-points) and 17 s (bands at 86 k-points) on 4 vCPUs (Intel Xeon).", "Our DFT code, r²SCAN+SOC single point with band energies (10 atoms, 45 k-points, bands at 9 k-points): 17 s on 4 vCPUs (Intel Xeon).", "Our DFT code, r²SCAN+SOC single point with band energies (10 atoms, 45 k-points, with a search for the band edges over many further k-points): 4 s on 16 vCPUs (AMD EPYC).", "Together these used 10 vCPU-minutes."]}}